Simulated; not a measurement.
{"material": "amorphous SiO₂/largely crystalline HfO₂ with an oxide layer of 75% Th and 25% Sr", "family": "dipole layers between amorphous silica and largely crystalline hafnia", "design": {"dopant": "Sr", "codopant": "Th", "share": 75}, "added_cations_1e14_per_cm2": {"Sr": 1.81, "Th": 5.44}, "method": "Learned potentials made this structure. NEP89 quenched the two films, and PET-MAD relaxed them, and then, with every mass set to 25 u, melted the middle of the stack at 5000 K, held it at 3200 K for 4.5 ps, cooled it to 1400 K in 9 ps and then to 100 K, and relaxed it. r²SCAN at 500 eV (PAW, Γ point, dipole correction) then relaxed it for up to 12 steps, towards 0.12 eV/Å. Atoms tagged 0 stayed where the potentials put them, and those tagged 2 moved as one body. The undoped stacks' and crystalline oxides' values were calculated beforehand in the DFT code, with the same PAW files. A threshold shift is the vacuum step of a blank, which is the same stack with a layer of HfO₂, less this stack's.", "check_against_measurements": "This method missed its check: for six elements, differences between mean shifts were 0.32 V off, where 0.25 was allowed and predicting no change gives 0.44. That supports a large change's direction, and not its size. The other quantities are unchecked. Measured with Sr alone, in other stacks: the most negative of five caps of unknown dose (Kirsch et al., Applied Physics Letters, 2008), whose shifts were 0.25 to 0.6 V in size (Sivasubramani et al., VLSI Symposium 2007). No measured shift was compared for Th.", "limits": "There is no silicon channel, gate metal or fixed charge, and the layer was put at the interface by hand. The potentials have no explicit long-range electrostatics. PET-MAD's energies favour large dipoles more than r²SCAN's do, so it probably exaggerates differences between layers. The slab's free faces can set its gap. The melt's height is fixed by an assumed volume for each oxide, which the added thickness mostly repeats.", "note": "This is one small glass. Its step scatters from glass to glass by 0.6 to 1.2 V, depending on the layer, so only the mean of many is a prediction. A state's shares are as the DFT code divides it among the atoms, and another division would give other shares.", "zero_of_the_shifts": "The blank only adds HfO₂ to HfO₂, which should shift nothing, yet its vacuum step lies 0.26 ± 0.05 V from that of the stack with no layer, for an unknown cause. So the zero of these shifts is unsure by about that much, and those from the blank were mostly more negative than the measured ones.", "threshold_shift_of_all_cells_V": {"mean": -0.555, "standard_error": 0.072, "cells": 128, "mean_from_the_stack_with_no_layer": -0.291}, "r2SCAN": {"vacuum_step_hafnia_less_silica_eV": -1.297, "slab_gap_eV": 4.256, "highest_filled_state_shares": {"O": 0.95, "Si": 0.0, "Hf": 0.03, "Sr": 0.0, "Th": 0.01}, "lowest_empty_state_shares": {"O": 0.44, "Si": 0.0, "Hf": 0.52, "Sr": 0.0, "Th": 0.04}, "threshold_shift_V": -0.222, "largest_force_left_eV_per_angstrom": 0.075, "dopants": {"Sr": {"effective_coordination_number": 4.21, "oxygen_bond_angstrom": 2.577, "share_of_its_oxygens_on_Si": 0.5, "share_of_its_oxygens_on_Hf": 0.6}, "Th": {"effective_coordination_number": 5.7, "oxygen_bond_angstrom": 2.347, "share_of_its_oxygens_on_Si": 0.52, "share_of_its_oxygens_on_Hf": 0.55}}, "Si_O_Si_bridges": 39, "oxygens_on_one_Si": 18, "O_O_bonds": 0}, "structure_from_the_learned_potentials": {"cell_angstrom": [10.5, 10.5, 30.0], "elements": "O Si O Si O O O Si O O Si Si O O Si Si O Si O Si O O O O O O Si O O Si Si O Si O O O O O O O O O Si O Si Si Si Si O O O O O O O O Si Si O O O O Si Si O O Si O O O O Si O O Hf O Hf O O O O O O O Hf Hf O Hf O O O O O O O O O O O Hf O Hf O O O Hf Hf O Hf O Hf O O O O Hf O O O O O Hf Hf Hf O Hf O Hf O O O O O Hf Hf O Hf Hf Hf O Hf O Hf O O O O O Sr O Sr Th O O O O O O Th O Th Th Th Th O O", "tags": "1001101011100111000101100011100111001000000110010111100010001011001111101211211111111112221221112222222121112221222121212221111122212112222111221111111111111111111111", "positions_angstrom": [[8.509, 6.192, 13.508], [8.084, 5.656, 6.752], [2.458, 1.23, 7.948], [1.68, 9.169, 15.848], [4.14, 5.877, 9.993], [4.621, 7.228, 5.657], [2.511, 3.101, 9.975], [8.967, 0.831, 7.336], [3.962, 7.294, 12.398], [5.66, 8.185, 10.508], [1.923, 2.141, 11.193], [7.81, 8.662, 6.954], [7.625, 8.585, 8.587], [8.347, 6.648, 10.883], [2.694, 6.35, 12.103], [6.583, 9.197, 9.681], [8.011, 5.58, 8.38], [2.859, 3.557, 5.919], [8.404, 7.239, 6.425], [9.564, 3.216, 11.448], [5.014, 1.647, 7.395], [6.492, 5.072, 11.989], [0.672, 10.122, 14.892], [6.356, 9.006, 6.322], [0.539, 3.223, 8.117], [4.599, 8.04, 8.12], [8.541, 0.377, 11.514], [9.406, 4.344, 10.301], [2.688, 5.239, 16.524], [5.016, 5.669, 6.071], [3.93, 6.607, 8.547], [3.96, 2.932, 15.362], [1.255, 7.359, 9.396], [0.667, 2.98, 11.786], [9.648, 1.973, 6.388], [4.716, 5.544, 7.649], [1.363, 0.82, 10.435], [10.43, 6.488, 9.104], [6.643, 5.344, 5.987], [5.637, 10.237, 8.91], [2.336, 6.854, 8.304], [2.965, 3.714, 7.53], [6.07, 1.26, 8.542], [5.793, 1.916, 12.971], [5.221, 8.242, 12.079], [10.417, 3.417, 6.598], [4.815, 8.59, 6.591], [7.464, 6.337, 12.272], [9.85, 0.458, 8.631], [9.866, 9.929, 11.178], [8.144, 0.517, 13.089], [1.629, 9.727, 17.341], [1.742, 7.024, 10.923], [3.967, 4.629, 5.324], [7.546, 1.38, 7.894], [0.984, 8.976, 9.196], [6.926, 1.272, 13.923], [3.644, 0.997, 6.806], [3.87, 9.921, 6.376], [9.304, 4.615, 6.367], [6.569, 7.625, 12.771], [1.226, 3.705, 5.615], [9.036, 5.787, 9.655], [0.736, 1.282, 15.052], [8.76, 9.914, 6.548], [3.258, 1.998, 5.559], [0.261, 10.297, 9.807], [7.365, 10.127, 10.75], [5.873, 2.346, 9.727], [8.852, 3.569, 12.817], [3.2, 9.323, 15.288], [2.073, 2.758, 8.483], [9.081, 6.096, 16.769], [3.2, 9.156, 22.854], [6.669, 2.121, 20.246], [8.471, 3.562, 17.169], [1.448, 8.042, 23.14], [5.088, 0.391, 20.252], [8.336, 7.919, 21.075], [8.918, 1.823, 10.902], [10.131, 9.308, 19.842], [1.276, 5.456, 20.548], [6.263, 9.514, 17.693], [8.807, 0.711, 17.253], [1.576, 9.068, 19.155], [3.002, 6.558, 20.523], [1.488, 7.952, 21.054], [10.199, 0.129, 24.242], [8.447, 4.226, 24.668], [4.946, 4.226, 24.676], [1.04, 7.67, 15.78], [8.45, 1.42, 24.617], [1.45, 9.48, 24.666], [4.976, 7.589, 21.055], [4.79, 9.698, 12.569], [0.426, 4.176, 18.154], [10.198, 9.156, 22.853], [8.447, 9.478, 24.668], [4.948, 6.669, 24.619], [3.2, 5.376, 24.244], [10.195, 1.379, 22.658], [3.2, 0.125, 24.245], [1.445, 6.67, 24.611], [9.146, 5.435, 19.853], [1.444, 1.422, 24.615], [9.89, 0.638, 20.641], [0.074, 3.882, 20.13], [8.641, 2.686, 21.022], [6.698, 0.127, 24.245], [3.201, 3.906, 22.854], [8.447, 2.79, 23.142], [0.523, 7.216, 18.596], [6.694, 3.907, 22.855], [3.2, 1.379, 22.662], [4.949, 9.477, 24.672], [10.053, 2.3, 17.306], [6.693, 6.63, 22.663], [1.692, 6.311, 13.382], [6.696, 9.158, 22.852], [1.324, 1.767, 16.49], [10.198, 6.628, 22.658], [8.447, 8.041, 23.142], [6.697, 5.375, 24.246], [10.104, 7.124, 20.457], [4.962, 2.796, 21.089], [6.116, 5.76, 20.657], [7.91, 0.373, 20.229], [7.782, 5.263, 18.073], [1.451, 4.228, 24.668], [3.2, 6.629, 22.661], [4.952, 1.42, 24.621], [1.84, 0.184, 20.277], [8.45, 6.667, 24.612], [6.938, 0.737, 16.863], [3.296, 1.557, 20.481], [10.199, 3.904, 22.853], [4.948, 8.039, 23.144], [1.45, 2.79, 23.141], [10.199, 5.376, 24.242], [6.746, 6.821, 19.141], [0.615, 5.959, 16.998], [3.283, 2.511, 18.772], [4.947, 2.789, 23.145], [6.697, 1.381, 22.661], [6.811, 4.145, 19.624], [3.302, 1.997, 11.997], [0.29, 4.72, 15.286], [3.212, 4.781, 12.265], [10.344, 7.774, 13.575], [6.131, 0.187, 14.934], [4.652, 7.744, 16.9], [6.484, 9.141, 19.959], [6.168, 1.991, 18.196], [4.361, 5.266, 19.837], [1.515, 2.743, 21.078], [7.294, 2.278, 15.144], [1.792, 1.79, 13.951], [3.228, 7.834, 18.958], [2.284, 4.174, 14.452], [9.852, 2.107, 15.08], [8.588, 4.235, 14.869], [3.98, 0.733, 13.896], [4.392, 3.773, 17.495], [4.928, 3.88, 10.973], [10.339, 1.906, 19.245], [6.083, 5.257, 16.955]]}, "structure_after_r2SCAN": {"cell_angstrom": [10.5, 10.5, 30.0], "elements": "O Si O Si O O O Si O O Si Si O O Si Si O Si O Si O O O O O O Si O O Si Si O Si O O O O O O O O O Si O Si Si Si Si O O O O O O O O Si Si O O O O Si Si O O Si O O O O Si O O Hf O Hf O O O O O O O Hf Hf O Hf O O O O O O O O O O O Hf O Hf O O O Hf Hf O Hf O Hf O O O O Hf O O O O O Hf Hf Hf O Hf O Hf O O O O O Hf Hf O Hf Hf Hf O Hf O Hf O O O O O Sr O Sr Th O O O O O O Th O Th Th Th Th O O", "tags": "1001101011100111000101100011100111001000000110010111100010001011001111101211211111111112221221112222222121112221222121212221111122212112222111221111111111111111111111", "positions_angstrom": [[8.588, 6.331, 13.413], [8.084, 5.656, 6.752], [2.458, 1.23, 7.948], [1.676, 9.343, 15.735], [4.124, 5.896, 10.004], [4.621, 7.228, 5.657], [2.511, 3.129, 9.964], [8.967, 0.831, 7.336], [3.992, 7.338, 12.387], [5.668, 8.204, 10.499], [1.933, 2.157, 11.168], [7.81, 8.662, 6.954], [7.625, 8.585, 8.587], [8.339, 6.719, 10.824], [2.748, 6.374, 12.051], [6.596, 9.211, 9.677], [8.011, 5.58, 8.38], [2.859, 3.557, 5.919], [8.404, 7.239, 6.425], [9.573, 3.241, 11.405], [5.014, 1.647, 7.395], [6.519, 5.157, 12.014], [0.67, 10.307, 14.797], [6.356, 9.006, 6.322], [0.539, 3.223, 8.117], [4.599, 8.04, 8.12], [8.557, 0.425, 11.479], [9.411, 4.376, 10.273], [2.705, 5.449, 16.509], [5.016, 5.669, 6.071], [3.93, 6.607, 8.547], [4.035, 3.128, 15.383], [1.254, 7.363, 9.383], [0.665, 2.985, 11.743], [9.648, 1.973, 6.388], [4.716, 5.544, 7.649], [1.382, 0.828, 10.409], [10.43, 6.488, 9.104], [6.643, 5.344, 5.987], [5.637, 10.237, 8.91], [2.336, 6.854, 8.304], [2.965, 3.714, 7.53], [6.07, 1.26, 8.542], [5.83, 2.09, 12.873], [5.234, 8.309, 12.066], [10.417, 3.417, 6.598], [4.815, 8.59, 6.591], [7.48, 6.437, 12.226], [9.85, 0.458, 8.631], [9.885, 9.961, 11.183], [8.154, 0.63, 13.043], [1.651, 9.93, 17.215], [1.747, 7.063, 10.915], [3.967, 4.629, 5.324], [7.546, 1.38, 7.894], [0.984, 8.976, 9.196], [6.953, 1.441, 13.836], [3.644, 0.997, 6.806], [3.87, 9.921, 6.376], [9.304, 4.615, 6.367], [6.595, 7.72, 12.758], [1.226, 3.705, 5.615], [9.034, 5.816, 9.64], [0.746, 1.461, 15.004], [8.76, 9.914, 6.548], [3.258, 1.998, 5.559], [0.271, 10.304, 9.796], [7.391, 10.145, 10.732], [5.883, 2.345, 9.724], [8.848, 3.621, 12.755], [3.196, 9.487, 15.168], [2.073, 2.758, 8.483], [9.083, 6.344, 16.667], [3.13, 9.445, 22.73], [6.63, 2.387, 20.161], [8.427, 3.804, 17.075], [1.378, 8.331, 23.015], [5.021, 0.642, 20.165], [8.27, 8.199, 20.957], [8.93, 1.856, 10.835], [10.073, 9.529, 19.685], [1.172, 5.735, 20.475], [6.266, 9.776, 17.606], [8.813, 0.954, 17.186], [1.537, 9.302, 19.031], [2.928, 6.811, 20.416], [1.437, 8.231, 20.938], [10.129, 0.418, 24.118], [8.377, 4.515, 24.544], [4.876, 4.515, 24.552], [1.038, 7.854, 15.663], [8.38, 1.709, 24.493], [1.38, 9.769, 24.542], [4.922, 7.85, 20.935], [4.797, 9.769, 12.54], [0.363, 4.422, 18.1], [10.128, 9.445, 22.729], [8.377, 9.767, 24.544], [4.878, 6.958, 24.494], [3.13, 5.665, 24.12], [10.125, 1.668, 22.533], [3.13, 0.414, 24.121], [1.375, 6.959, 24.487], [9.048, 5.722, 19.732], [1.374, 1.711, 24.49], [9.912, 0.832, 20.528], [-0.034, 4.133, 20.07], [8.55, 3.059, 20.912], [6.628, 0.416, 24.12], [3.131, 4.195, 22.729], [8.376, 3.08, 23.018], [0.52, 7.455, 18.495], [6.624, 4.196, 22.731], [3.13, 1.668, 22.538], [4.879, 9.766, 24.547], [10.051, 2.563, 17.231], [6.623, 6.919, 22.538], [1.753, 6.371, 13.344], [6.626, 9.447, 22.728], [1.307, 1.948, 16.453], [10.128, 6.917, 22.534], [8.377, 8.33, 23.018], [6.627, 5.664, 24.122], [10.049, 7.384, 20.334], [4.895, 3.072, 20.961], [6.065, 6.037, 20.522], [7.896, 0.649, 20.175], [7.774, 5.544, 17.943], [1.381, 4.517, 24.544], [3.129, 6.918, 22.536], [4.882, 1.709, 24.496], [1.717, 0.447, 20.167], [8.379, 6.956, 24.488], [6.961, 0.987, 16.767], [3.24, 1.792, 20.362], [10.129, 4.193, 22.729], [4.878, 8.328, 23.019], [1.38, 3.079, 23.017], [10.129, 5.665, 24.117], [6.68, 7.1, 19.006], [0.618, 6.17, 16.914], [3.24, 2.704, 18.657], [4.877, 3.078, 23.021], [6.627, 1.67, 22.536], [6.685, 4.411, 19.448], [3.326, 1.978, 11.936], [0.29, 4.872, 15.27], [3.251, 4.803, 12.255], [10.439, 7.904, 13.39], [6.153, 0.363, 14.847], [4.712, 7.884, 16.85], [6.462, 9.414, 19.853], [6.158, 2.211, 18.109], [4.3, 5.54, 19.712], [1.45, 3.016, 20.959], [7.316, 2.453, 15.052], [1.855, 1.957, 13.948], [3.188, 8.089, 18.865], [2.34, 4.318, 14.497], [9.875, 2.301, 14.993], [8.61, 4.416, 14.774], [4.011, 0.838, 13.87], [4.478, 4.011, 17.515], [4.971, 3.861, 11.028], [10.236, 2.171, 19.17], [6.076, 5.561, 16.816]]}, "run_times": ["melt and quench of 2 cells with the learned potential PET-MAD, 64 runs (166 atoms): 2,112 to 5,669 s each on 4 vCPUs (AMD EPYC, Intel Xeon).", "r²SCAN relaxation, 128 runs (166 atoms): 172 to 1,540 s each on 16 vCPUs (AMD EPYC, Intel Xeon).", "HSE06 single point, 4 runs (166 atoms): 456 to 964 s each on 16 vCPUs (AMD EPYC, Intel Xeon)."]}